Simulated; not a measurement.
{"formula": "RbBiGeS4", "space_group": "P2_1/c", "property": "relaxed structure and ground state", "method": {"name": "AM05", "program": "VASP 6.6.1", "in_general": "The crystal is relaxed with density functional theory in VASP, a plane-wave PAW code, using AM05, a GGA functional, with spin. DFT starts from a learned potential's guess (PET-MAD or PET-OMat) where that lies near the starting structure, and from the starting structure too where the guess goes far. A few collinear magnetic orders are tried wherever a moment survives, and the relaxation keeps the starting symmetry unless such an order lowers it. All this is at 0 K, for perfectly ordered crystals, without zero-point energy, spin–orbit coupling, a Hubbard U or long-range dispersion forces. VASP gives the energies, forces and stresses, and our own optimiser moves the atoms and the cell, with the stress corrected for the finite cutoff.", "caveats": ["Spin–orbit coupling, which is left out, may narrow this gap. In our tests on 266 insulators with bismuth, pooled over methods from PBE and r²SCAN to hybrids and G₀W₀, it took 0.45 eV off the gap in the median, and up to 1.7."]}, "structure": {"cell": {"a": 6.616, "b": 6.835, "c": 18.143, "beta": 107.43}, "sites": [["Rb", "4e", 0.2251, 0.2471, 0.4659], ["Bi", "4e", 0.265, 0.2037, 0.2222], ["Ge", "4e", 0.2855, 0.7325, 0.8371], ["S", "4e", 0.0771, 0.748, 0.4115], ["S", "4e", 0.0806, 0.6658, 0.7175], ["S", "4e", 0.4818, 0.5077, 0.1387], ["S", "4e", 0.511, 0.0037, 0.15]], "relaxed_in": "AM05", "starting_structure": "a measured one from the Crystallography Open Database", "before_relaxation": {"space_group": "P2_1/c", "cell": {"a": 6.586, "b": 6.856, "c": 17.981, "beta": 109.07}, "sites": [["Rb", "4e", 0.2097, 0.2431, 0.4646], ["Bi", "4e", 0.2653, 0.1829, 0.2193], ["Ge", "4e", 0.2988, 0.7263, 0.8437], ["S", "4e", 0.087, 0.7398, 0.4152], ["S", "4e", 0.0954, 0.6712, 0.719], ["S", "4e", 0.4796, 0.521, 0.1309], ["S", "4e", 0.4964, 0.0103, 0.1426]]}}, "values": {"volume_Å3_per_atom": 27.96, "density_g_per_cm3": 4.2, "band_gap_eV": 1.85, "least_direct_gap_eV": 1.95, "magnetic_order": "none"}, "measured": ["Measured at 153 K: a = 6.586 Å, b = 6.856 Å, c = 17.981 Å and β = 109.07° (Yao et al., Inorganic Chemistry, 2002; COD 4319064). The relaxed volume is 2.0% larger. In the measured cell, the relaxed fractional coordinates put every atom within 0.17 Å of its measured place."], "notes_on_the_results": {"notes": ["Relaxed RbBiGeS₄: space group P2_1/c, 28 atoms in the primitive cell, 27.96 Å³ per atom, 4.20 g/cm³", "Neighbours: Rb has 8 S at 3.39 to 3.72 Å. Bi has 7 S at 2.74 to 3.16 Å. Ge has 4 S (2 at 2.20, 1 at 2.22 and 1 at 2.23 Å) [GeS₄ tetrahedron, angles 103 to 117°]. S1 has 1 Ge at 2.20 Å, 1 Bi at 2.80 Å (Ge–S–Bi 88°) and 3 Rb (1 at 3.41, 1 at 3.60 and 1 at 3.62 Å). S2 has 1 Ge at 2.23 Å, 2 Bi at 2.80 and 2.95 Å and 1 Rb at 3.39 Å. S3 has 1 Ge at 2.20 Å, 2 Bi at 2.90 and 3.16 Å and 2 Rb at 3.50 and 3.54 Å. S4 has 1 Ge at 2.22 Å, 2 Bi at 2.74 and 3.12 Å and 2 Rb at 3.57 and 3.72 Å. The shortest Bi–Ge distance is 3.48 Å.", "Elemental S couldn't be calculated in AM05, so there is no formation energy.", "Magnetism: no moments survive from a start with parallel spins.", "Band gap (AM05): 1.85 eV, indirect, from a point near k = (0.22, 0.18, −0.47) to the zone-boundary point k = (0.5, 0, 0). The least direct gap is 1.95 eV, at the zone-boundary point k = (0.5, 0, 0). Spin–orbit coupling, which is left out, may narrow this gap. In our tests on 266 insulators with bismuth, pooled over methods from PBE and r²SCAN to hybrids and G₀W₀, it took 0.45 eV off the gap in the median, and up to 1.7. Here k is in the reciprocal axes of the conventional cell."]}, "run_times": {"this_calculation": ["VASP, AM05 single point, 2 runs (28 atoms): 89 s (9 k-points, spin-polarised, light settings) and 3.8 min (32 k-points) on 32 vCPUs (AMD EPYC).", "The learned potential PET-OMat, finite-difference Hessian to precondition DFT's relaxation (28 atoms): 13 s on 4 vCPUs (AMD EPYC).", "VASP, AM05 relaxation (28 atoms, 9 k-points, 4 steps): 4.5 min on 32 vCPUs (AMD EPYC).", "VASP, AM05 single point with band energies (28 atoms, 12 k-points, bands at 99 k-points): 19 min on 32 vCPUs (AMD EPYC).", "Together these used 15 vCPU-hours."]}}